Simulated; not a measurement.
{"formula": "AgNiSbS3", "space_group": "P2_12_12_1", "property": "point defect", "of": {"defect": "Te on Sb's site"}, "method": {"name": "HSE06 supercell at one k-point, with the atoms held where r²SCAN left them after a search in PBEsol, and corrected for its size", "program": "VASP 6.6.1, with our DFT code for the band gap and the permittivities, and pydefect 0.10.1 for the correction"}, "notes": ["Charges from +1 to −1 were calculated, in a supercell of 96 atoms whose images lie 12.8 Å apart. There, at one mean-value k-point, away from Γ, VASP relaxed eleven defect structures with PBEsol, and then, with r²SCAN, the best at each charge that the defect held. A relaxation stops, often at its first step in the second functional, once it is predicted to gain under 4 meV more in the first or 8 meV in the second, and that gain is counted. One that runs out of steps may have up to 50 meV left. The size correction (after Kumagai and Oba) uses a static permittivity of 15 to 21 by axis.", "Only the nearest neighbours are listed, so longer bonds may be left out.", "The remaining notes are on the crystal's structure and ground state.", "r²SCAN puts Cu's and Ag's filled d levels too high, so such a compound's gap is typically 0.6 to 1.1 eV too narrow, and can close."], "caution": "Some of these results are doubtful; see the notes after them.", "values": {"host_band_gap_eV": 1.72, "stable_charges": [1, 0, -1], "transition_levels": [{"charges": "+1/0", "above_valence_band_eV": 1.02, "below_conduction_band_eV": 0.7}, {"charges": "0/-1", "above_valence_band_eV": 1.3, "below_conduction_band_eV": 0.42}]}, "structure": {"cell": {"a": 5.075, "b": 7.727, "c": 13.024}, "sites": [["Ag", "4a", 0.0277, 0.1283, 0.4399], ["Ni", "4a", 0.018, 0.6125, 0.7445], ["Sb", "4a", -0.0054, 0.1524, 0.1333], ["S", "4a", 0.1638, 0.1246, 0.911], ["S", "4a", 0.1952, 0.3563, 0.7097], ["S", "4a", 0.2126, 0.6047, 0.8942]], "relaxed_in": "r²SCAN", "starting_structure": "a calculated one from the Open Quantum Materials Database"}, "ground_state": {"method": "r²SCAN", "program": "our DFT code", "energy_above_hull_meV_per_atom": 33, "magnetic_order": "none"}, "notes_on_the_results": {"notes": ["VASP then ran HSE06 on three of the defect's structures and on the perfect cell, with the atoms held. Those are the states that were stable in r²SCAN or might become so, and the hybrid hasn't tested any other charge. The valence-band top is the perfect cell's highest level, moved by r²SCAN's step from its k-point to the true top, and the gap of 1.7 eV is HSE06's by our DFT code. These values leave out spin–orbit coupling, which narrows the ground state's gap by 0.02 eV.", "As the Fermi level rises through the gap, the defect's charge goes from +1 to 0, then −1. (+1/0) lies 1.02 eV above the valence-band top and 0.70 eV below the conduction-band bottom. (0/−1) lies 1.30 eV above the valence-band top and 0.42 eV below the conduction-band bottom.", "Counting from the valence-band top, the study from r²SCAN's energies, in the same gap, has (+1/0) at 0.99 eV; (0/−1) at 1.20 eV.", "At a charge of +1, it has 3 S at 2.43 to 2.55 Å, where Sb had 3 S at 2.47 to 2.55 Å. At a charge of 0, with one unpaired electron and 67% of the atoms' spin on one Te and three Ni, it has 3 S at 2.46 to 2.60 Å, where Sb had 3 S at 2.47 to 2.55 Å. At a charge of −1, it has 2 S at 2.48 Å and 1 Ni at 2.87 Å, where Sb had 3 S at 2.47 to 2.55 Å (of which 1 S is now 3.29 Å away), and lies 0.8 Å off the site.", "At a charge of +1, HSE06 leaves a force of 1.1 eV/Å, net of any in the perfect cell, on an atom, so that state might gain up to some tenths of an eV by relaxing.", "At a charge of −1 the extra electrons spread widely from each of the search's usual starting structures that settled in PBEsol, whose conduction band lies too low. So four distorted starting structures were relaxed again at a k-point where that band lies 0.18 eV higher. The lowest structure that kept those electrons localised was relaxed in r²SCAN at the usual k-point, and kept them there too."], "on_the_method": {"known_error": "Twenty donors' levels were 0.13 eV from measured ones on average, but the eight deeper than 0.1 eV were 0.3 off and the worst 1.2."}}, "run_times": {"this_property": ["Our DFT code, r²SCAN single point (24 atoms, 24 k-points): 36 s on 4 vCPUs (Intel Xeon).", "Our DFT code, HSE06 single point with band energies (24 atoms, 30 k-points, bands at 7 k-points): 3.8 min on 32 vCPUs (AMD EPYC).", "Our DFT code, r²SCAN single point with band energies (24 atoms, 48 k-points, bands at 4 k-points): 69 s on 4 vCPUs (Intel Xeon).", "Our DFT code, r²SCAN DFPT Γ-point phonons, permittivity and Born charges with their ground state (24 atoms, 80 k-points, further k-points of its own for the field's response): 9.6 min on 16 vCPUs (Intel Xeon).", "pydefect, finite-size charge corrections, 13 runs: 2 to 3 s each on 4 vCPUs, summing to 31 s.", "Its runs, timed or not, include those on the perfect crystal, and the semilocal search for the defect's structures."]}}